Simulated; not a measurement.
{"formula": "YNi2Si", "space_group": "P6_3/mmc", "property": "Bader charges", "method": {"name": "r²SCAN, with Bader's analysis of the density", "program": "our DFT code", "known_error": "In our tests on over 100 crystals, our DFT code's and VASP's mean charges of an element differed by 0.01 e in the median, and by about 0.3 e at most, in perchlorates, where our DFT code's match a calculation with all the electrons."}, "notes": ["A Bader charge is not an oxidation state: in a salt it's usually smaller, and in an alloy it also counts how the atoms share the space.", "Our own script averages the atoms' charges, and gives any maximum of the density on a bond between two like atoms of a non-metal or metalloid to those atoms.", "Electrons between the atoms, as in an electride, count as an atom's unless the density has a maximum there."], "structure": {"cell": {"a": 3.965, "c": 9.258}, "sites": [["Y", "2c", "1/3", "2/3", 0.25], ["Ni", "4f", "1/3", "2/3", 0.5526], ["Si", "2a", 0, 0, 0]], "relaxed_in": "r²SCAN", "starting_structure": "a calculated one from the Alexandria database"}, "values": {"mean_charges_e": {"Y": 1.73, "Ni": -0.79, "Si": -0.16}, "mean_basin_volumes_Å3": {"Y": 15.2, "Ni": 15.6, "Si": 16.6}}, "ground_state": {"method": "r²SCAN", "program": "our DFT code", "energy_above_hull_meV_per_atom": 0, "magnetic_order": "none"}, "run_times": {"this_property": ["Our DFT code, r²SCAN single point with Bader charges (8 atoms, 882 k-points): 30 s on 4 vCPUs (AMD EPYC)."]}}